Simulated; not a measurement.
{"film": "amorphous In–Ga–Zn oxide (In:Ga:Zn = 1:4:1)", "defect": "one added H", "method": "Plane-wave PAW DFT in VASP 6.6.1, with the potentials In_d, Ga_d_GW, Zn, O and H, at 450 eV, in a periodic amorphous cell of about 72 metal atoms, made self-consistent at the one k-point (¼, ¼, ¼). Each run begins with a rough one in PBEsol, which in a charged cell gives a BRMIX warning, as it starts from neutral atoms. Every run is a single point at a structure that r²SCAN relaxed in our DFT code, in a cell that a learned potential had quenched. A defect's structure is a minimum from a search about one site. It needn't be the lowest there, nor its charge the stable one. The cell has one defect for about 100 O, and a uniform background cancels any charge. Its O are matched to the perfect film's by the least movement, which also names any vacant site, and a distance from the defect is from the nearest of that site and its H. r²SCAN and LAK are meta-GGAs, and HSE06 is a screened hybrid. A quadrupole coupling, as NMR sees it, is C_Q = eQV_zz/h, where V_zz is the largest principal value in size of the electric field gradient at the nucleus, with the atoms at rest and no spin. η is that tensor's asymmetry, from 0 to 1, and near 1 the sign of C_Q means little. Q is 2.85783 for ²H, −25.58 for ¹⁷O, 772 for ¹¹⁵In, 107 for ⁷¹Ga and 122 for ⁶⁷Zn, in mb (Pyykkö, Mol. Phys. 116, 1328, 2018), the last good to 8%. The cores are frozen, so their polarisation is left out. The atoms described are any H, any hydroxyl's O, the nearest metal to any H on metal and, where electrons are trapped, the nearby metal or pair of metals whose spheres gain most s electrons in r²SCAN. Beside an H, those must also match the metals that hold the electrons in our DFT code. If that leaves no O or no metal, the most changed one is added, which is that within 4 Å whose 1s level the defect moves most, up or down. In, Ga and Zn count as bonded to O within 2.65, 2.35 and 2.5 Å, and to H within 2.45, 2.2 and 2.25, and H to O within 1.3.", "film's_making": "The film is modelled by 8 cubic, periodic and stoichiometric cells of 174 atoms, with no surface and no hydrogen of their own. A learned potential cooled each from a melt, at 10 K/ps from 1,900 to 700 K, at no pressure. r²SCAN relaxed the cells to zero pressure, though a cube keeps a shear stress of about 1 GPa, and aged them: it put a vacancy (neutral, and +2) or a proton at each O, or a hydride beside each metal atom, relaxed, undid that and relaxed again, and kept any form that was over 0.04 eV lower with no O–O or metal–metal bond. A wider search can still find lower ones. A sputtered or ALD film isn't made so, and its structure may differ.", "known_errors": "Against PySCF's r²SCAN with all electrons in 11 small molecules, the gradients at In, Ga and Zn were on average 10 to 12% too small with the usual potentials, and 2 to 4% with semicore ones, which free the next s and p shells. With either they were about 4% too small at O, and 3% too large at H. In four cells of amorphous InGaZnO₄, semicore potentials raised In's by 10%, Ga's by 9% and Zn's by 4%. No value here is corrected for that. In five defects' cells with the usual potentials, a cutoff of 600 eV or four k-points moved an element's in r²SCAN by under 1% on average. No larger cell was tried, and no second code has repeated a film.", "lab_check": "Against seven measured couplings of Zn, Ga and O in crystalline oxides and hydroxides, r²SCAN's median miss was 20%, which misses our bar of 15%, LAK's 20% and HSE06's 18%. r²SCAN's were 20 to 26% too small at three Ga, 43% at the one Zn, and up to 17% too large at three O. With semicore potentials, which we tried afterwards, its median miss was 18%. We found none at In or H, or in a film.", "series": "Quadrupole couplings: added H atoms in amorphous In–Ga–Zn oxide (In:Ga:Zn = 1:4:1)", "cell": {"name": "cell 2, site 164", "atoms_with_no_defect": "In12 Ga48 Zn12 O102", "side_Å": 12.82, "film's_density_g/cm³": 5.53}, "charge": "−1", "hydrogen_is": "H on metal", "atoms_within_4_Å_of_the_defect_or_described_below,_by_their_numbers_in_this_cell,_xyz_in_Å": "H 174: 0.00 0.00 0.00; Ga 13: 0.06 -0.99 1.19; Zn 71: 0.97 1.37 -0.30; O 168: -0.94 2.01 -0.11; O 84: 1.16 -2.28 0.43; O 127: 0.12 -1.43 -2.17; O 144: -1.59 -1.80 1.14; O 155: 2.69 0.29 0.29; O 145: 1.11 1.10 -2.23; O 164: 0.35 -0.18 2.85; Ga 15: 1.68 -2.00 -1.32; Ga 57: -1.90 2.34 1.36; Ga 55: 0.01 0.14 -3.36; O 115: -1.67 0.94 -3.10; O 141: 1.63 3.26 0.23; In 9: -2.43 2.19 -1.64; O 103: -2.57 1.16 2.56; Ga 52: -1.33 0.30 3.66", "about_this_form": ["This form came from a search for H on metal, which usually isn't the lowest at this charge: in r²SCAN a hydroxyl beside a metal–metal bond is often lower."], "nuclei": [{"nucleus": "²H of atom 174", "is": "an H on metal", "neighbours_(and_how_many_O_each_metal_has)": "Ga at 1.55 Å (3 O), Zn at 1.71 Å (4 O); nearest O at 2.22 and 2.59 Å", "C_Q_MHz": {"r²SCAN": 0.098, "LAK": 0.102, "HSE06": 0.1}, "η": {"r²SCAN": 0.22, "LAK": 0.21, "HSE06": 0.23}}, {"nucleus": "¹⁷O of atom 168", "is": "the most changed O within 4 Å", "neighbours_(and_how_many_O_each_metal_has)": "Ga at 1.79 Å (4 O), Zn at 2.02 Å (4 O), In at 2.14 Å (5 O); H at 2.22 Å", "from_the_defect_Å": 2.22, "in_the_perfect_film": "Ga at 1.80 Å (4 O), Zn at 1.94 Å (4 O), In at 2.20 Å (6 O)", "moved_from_there_Å": 0.45, "in_the_perfect_film_in_r²SCAN": {"C_Q_MHz": 5.31, "η": 0.58}, "C_Q_MHz": {"r²SCAN": 5.54, "LAK": 5.25, "HSE06": 5.69}, "η": {"r²SCAN": 0.36, "LAK": 0.38, "HSE06": 0.34}}, {"nucleus": "⁷¹Ga of atom 13", "is": "the nearest metal to an H on metal", "neighbours": "O at 1.84, 1.85 and 1.87 Å; H at 1.55 Å; nearest metal Zn at 2.94 Å", "from_the_defect_Å": 1.55, "in_the_perfect_film": "O at 1.82, 1.83, 1.84 and 1.94 Å; nearest metal Ga at 2.96 Å", "moved_from_there_Å": 0.67, "in_the_perfect_film_in_r²SCAN": {"C_Q_MHz": 24.0, "η": 0.42}, "C_Q_MHz": {"r²SCAN": 10.5, "LAK": 10.5, "HSE06": 10.9}, "η": {"r²SCAN": 0.94, "LAK": 0.93, "HSE06": 0.93}}], "other_atoms_within_4_Å": {"columns": "the atom (and its neighbours), its distance from the defect in Å, C_Q in MHz in the perfect film in r²SCAN, the same here in r²SCAN, LAK and HSE06, and η here in r²SCAN", "rows": ["Zn 71 (4 O and 1 H, was 4 O) 1.71 17.9 7.8 8.1 7.7 0.79", "O 84 (Ga3) 2.59 5.91 5.09 4.78 5.30 0.52", "O 127 (Ga3) 2.60 5.55 5.87 5.54 6.04 0.42", "O 144 (Ga2Zn) 2.66 3.95 4.61 4.27 4.79 0.59", "O 155 (Ga2Zn) 2.72 5.78 5.44 5.22 5.57 0.31", "O 145 (Ga2Zn) 2.73 4.96 4.91 4.55 5.12 0.12", "O 164 (Ga4, was Ga3) 2.87 4.55 4.55 4.28 4.75 0.23", "Ga 15 (4 O) 2.92 -7.9 -7.8 -7.9 -8.2 0.53", "Ga 57 (4 O) 3.31 22.8 -23.5 -23.6 -24.5 0.89", "Ga 55 (5 O) 3.36 11.8 11.7 11.9 12.2 0.68", "O 115 (In2Ga) 3.64 4.46 4.74 4.30 5.03 0.73", "O 141 (InGaZn2) 3.66 -3.05 -3.03 -2.88 -3.21 0.53", "In 9 (5 O, was 6 O) 3.66 -147 -102 -100 -108 0.49", "O 103 (Ga2Zn) 3.81 4.93 5.06 4.81 5.17 0.54", "Ga 52 (4 O) 3.90 -20.4 21.5 21.5 22.1 0.94"]}, "run_times": ["r²SCAN ground state, with core levels and field gradients, in VASP, 2 runs (174 to 175 atoms): 602 to 726 s each on 16 vCPUs (AMD EPYC, Intel Xeon).", "LAK ground state, with core levels and field gradients, in VASP (175 atoms): 895 s on 16 vCPUs (Intel Xeon).", "HSE06 ground state, with core levels and field gradients, in VASP (175 atoms): 4,065 s on 16 vCPUs (AMD EPYC)."]}